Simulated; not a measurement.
{"formula": "Cd3BeS4", "space_group": "I-42m", "property": "elastic stiffness", "method": {"name": "r²SCAN, from the stresses under strains of about 1% with the atoms relaxed, at 0 K", "program": "dft", "known_error": "In our tests of r²SCAN on semiconductors and insulators without moments, the bulk modulus was typically 6% from the measured one (167 crystals), and the shear modulus 4%, mostly too high (57)."}, "notes": ["The constants are the independent ones, in Voigt's notation, with x along a and y in the plane of a and b.", "The first three moduli are a polycrystal's, as Hill's means of Reuss's and Voigt's bounds, and they give the sound speeds and the Debye temperature. The hydrostatic bulk modulus is a single crystal's, in the limit of zero pressure. The minimum conductivity is Cahill's estimate of what vibrations alone would carry in the same solid fully disordered, at high temperature, and isn't the crystal's.", "An elastically stable crystal can still have unstable vibrations.", "The remaining notes are on the crystal's structure and ground state.", "The gap in r²SCAN is typically 20 to 30% too narrow, by our tests."], "values": {"bulk_modulus_GPa": 68.1, "shear_modulus_GPa": 24.6, "young_modulus_GPa": 66.0, "poisson_ratio": 0.34, "elastically_stable": true, "elastic_constants_GPa": {"C11": 89.9, "C12": 57.7, "C13": 58.0, "C33": 86.0, "C44": 33.7, "C66": 34.4}, "density_g_per_cm3": 4.47, "hydrostatic_bulk_modulus_GPa": 68.1, "bulk_modulus_bounds_GPa": [68.1, 68.1], "shear_modulus_bounds_GPa": [22.8, 26.5], "universal_anisotropy_index": 0.81, "bulk_over_shear_modulus": 2.76, "young_moduli_along_x_y_z_GPa": [44.0, 44.0, 40.4], "linear_compressibilities_along_x_y_z_per_TPa": [4.69, 4.69, 5.3], "longitudinal_sound_speed_km_per_s": 4.76, "transverse_sound_speed_km_per_s": 2.35, "mean_sound_speed_km_per_s": 2.64, "debye_temperature_K": 280, "minimum_lattice_thermal_conductivity_W_per_m_K": 0.67}, "structure": {"cell": {"a": 5.634, "c": 11.119}, "sites": [["Cd", "2a", 0, 0, 0], ["Cd", "4d", 0, 0.5, 0.25], ["Be", "2b", 0, 0, 0.5], ["S", "8i", 0.2186, 0.2186, 0.3887]], "relaxed_in": "r²SCAN", "starting_structure": "a calculated one from the Alexandria database"}, "ground_state": {"method": "r²SCAN", "program": "dft", "energy_above_hull_meV_per_atom": 32, "magnetic_order": "none"}, "run_times": {"this_property": ["r²SCAN relaxation in a fixed cell for the elastic constants, 2 runs (8 atoms, 5×5×5 k-mesh, 4 steps): 10 to 11 s each on 16 vCPUs (AMD EPYC).", "r²SCAN relaxation in a fixed cell for the elastic constants, 3 runs (8 atoms, 5×5×5 k-mesh): from 12 s (2 steps) to 24 s (5 steps) on 4 vCPUs (AMD EPYC), summing to 52 s.", "Together these used 9.1 vCPU-minutes."]}}